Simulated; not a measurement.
{"formula": "LaPO4", "space_group": "P2_1/c", "property": "an insulator's gap by self-consistent GW, the same whatever the starting functional", "method": {"name": "QSGW, starting from the crystal as relaxed in r²SCAN", "program": "VASP 6.6.1; our DFT code", "as_run": ["QSGW, by VASP on top of our DFT code's G₀W₀, on the structure that r²SCAN relaxed in our DFT code, without spin–orbit coupling or phonons. Starting from HSE06, the levels and orbitals are iterated in both G and the screening."], "by_quantity": ["band gap, least direct gap: QSGW"], "in_general": "Quasiparticle self-consistent GW iterates the levels and orbitals until they reproduce themselves, so it doesn't depend on the starting functional. Its screening lacks the attraction between electrons and holes and is too weak, so its gaps were 0.55 eV wider than measured ones on average over 154 crystals (Großmann and colleagues, 2025). Spin–orbit coupling and phonons, which both narrow gaps, are left out. Our DFT code calculates the first step and VASP the further cycles. Our own scripts extrapolate the first step in plane waves and k-points, add the cycles' change, corrected for their coarse mesh, and interpolate onto denser bands."}, "notes": ["QSGW, by VASP on top of our DFT code's G₀W₀, on the structure that r²SCAN relaxed in our DFT code, without spin–orbit coupling or phonons. Starting from HSE06, the levels and orbitals are iterated in both G and the screening."], "structure": {"cell": {"a": 6.511, "b": 7.098, "c": 8.299, "beta": 126.42}, "sites": [["La", "4e", 0.1818, 0.16, 0.2826], ["P", "4e", 0.3078, 0.6637, 0.1953], ["O", "4e", 0.1172, 0.6694, 0.6194], ["O", "4e", 0.1959, 0.5078, 0.2507], ["O", "4e", 0.3292, 0.6074, 0.0264], ["O", "4e", 0.4187, 0.215, 0.1291]], "relaxed_in": "r²SCAN", "starting_structure": "a measured one from the Crystallography Open Database"}, "values": {"band_gap_by_QSGW_in_eV": 9.92, "least_direct_gap_by_QSGW_in_eV": 10.12}, "notes_on_the_results": {"notes": ["Band gap by QSGW: 9.92 eV, indirect, from the zone-boundary point k = (0.5, 0, 0) to the zone-boundary point k = (0.5, 0.5, 0). The least direct gap is 10.12 eV, at Γ. Here k is in the reciprocal axes of the conventional cell.", "Between the two edge states HSE06 gives a gap of 7.57 eV, one step of GW from it gives 10.18 and QSGW gives 9.92."], "on_the_method": {"caveats": ["The numerical error is about ±0.25 eV, its largest part from interpolating between the mesh's k-points."], "uncertainty_of_the_calculation": {"band gap": "0.25 eV"}}}, "run_times": {"this_calculation": ["Our DFT code, G₀W₀@HSE06 quasiparticle energies with their ground state (24 atoms, 8 k-points, 781 bands, 100 eV screening cutoff): 2.0 h on 4 vCPUs (AMD EPYC).", "Our DFT code, G₀W₀@HSE06 quasiparticle energies with their ground state (24 atoms, 20 k-points, 781 bands, 100 eV screening cutoff): 37 min on 16 vCPUs (Intel Xeon).", "Our DFT code, G₀W₀@r²SCAN quasiparticle energies with their ground state, 3 runs (24 atoms, 2 k-points): from 75 s (781 bands, 100 eV screening cutoff) to 9.0 min (1,565 bands, 165 eV screening cutoff) on 4 vCPUs (Intel Xeon), summing to 13 min.", "Our DFT code, G₀W₀@r²SCAN quasiparticle energies with their ground state (24 atoms, 2 k-points, 3,018 bands, 260 eV screening cutoff): 26 min on 16 vCPUs (Intel Xeon).", "Our DFT code, r²SCAN single point with band energies, 2 runs (24 atoms, 36 k-points): 8 s (bands at 2 k-points) and 21 s (bands at 8 k-points) on 4 vCPUs."]}}